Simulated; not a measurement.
{"formula": "Eu2Cu(SO4)2(OH)4", "space_group": "P2_1/c", "property": "Mössbauer parameters", "of": {"nucleus": "151Eu"}, "method": {"name": "r²SCAN", "program": "dft", "known_error": "In our tests its isomer shifts missed 26 measured ones by 1.3 mm/s on average, of a range of 14."}, "notes": ["The parameters are for atoms at rest. Velocities are for the γ ray of 21.54 keV. They are calculated without the U, on the structure and in the magnetic order that r²SCAN+U gave. The coupling is eQVzz, for the ground level's tabulated quadrupole moment Q of +903 mb (Stone, IAEA, INDC(NDS)-0833, 2021).", "The isomer shift is against EuF₃, from the density at the nucleus by a straight line that is fitted to the measured shifts of 26 sites. It spreads the shifts of Eu(II) about half as widely again as they are measured. For Eu(III) it has held only in oxides and a fluoride. Beside Cl and Br, r²SCAN left that ion partly divalent, and its shift 4 mm/s too low. We haven't compared this nucleus's calculated couplings with measured ones.", "Spin–orbit coupling is left out, which can move the gradients at and beside Eu. In our tests it moved some heavy elements' by next to nothing, and Bi's in Bi₂Se₃ by over half.", "The gradients are those of the magnetic state, whose order, uneven filling of the orbitals or slight distortion can give a site a gradient or an asymmetry that the structure's symmetry forbids.", "The remaining notes are on the crystal's structure and ground state.", "r²SCAN puts Eu's filled 4f levels too high, which narrows the gap of a compound of divalent Eu or closes it, and its volume can be 5% too small. It also binds trivalent Eu too weakly, by about 0.6 eV for each Eu atom beyond its usual error, in our test against measurement.", "Beside the open 4f shell of trivalent Ce, Eu or Yb, the gap in r²SCAN+U usually opens at the 4f levels, and was 4 to 8 times too narrow in our tests on five oxides.", "r²SCAN+U can choose the wrong magnetic order, or give one to a crystal that really has none."], "caution": "The crystal's structure or ground state is in some doubt; see the notes after the results.", "structure": {"cell": {"a": 6.371, "b": 6.805, "c": 10.823, "beta": 98.44}, "sites": [["Eu", "4e", 0.0745, 0.006, 0.321], ["Cu", "2a", 0, 0, 0], ["H", "4e", 0.2415, 0.7144, 0.6197], ["H", "4e", 0.274, 0.6155, 0.3905], ["S", "4e", 0.3602, 0.1722, 0.6299], ["O", "4e", 0.0989, 0.6817, 0.6329], ["O", "4e", 0.1243, 0.651, 0.3758], ["O", "4e", 0.2029, 0.0518, 0.5436], ["O", "4e", 0.2496, 0.1982, 0.7424], ["O", "4e", 0.4004, 0.1416, 0.0725], ["O", "4e", 0.4478, 0.5555, 0.8348]], "relaxed_in": "r²SCAN+U (U = 3 eV on Cu)", "starting_structure": "a measured one from the Crystallography Open Database"}, "values": {"sites": {"Eu": {"isomer_shift_mm_per_s": -1.1, "quadrupole_coupling_mm_per_s": null}}}, "ground_state": {"method": "r²SCAN+U", "program": "dft", "energy_above_hull_meV_per_atom": 0, "magnetic_order": "ferromagnetic", "kind_of_order_is_decided_in_this_method": false}, "notes_on_the_results": {"notes": ["At Eu the calculation gives a quadrupole coupling eQVzz of −6.99 mm/s, from Vzz = −5.56 at 63° to its shortest bond (to O) and η = 0.68, with Vzz in 10²¹ V/m².", "No quadrupole coupling is given as a value, since the f shell isn't half full, and this calculation can't be relied on for which of its orbitals are filled.", "No hyperfine field is given, since in our tests at Eu and Gd its contact part was 3 to 8 times the whole measured field.", "The remaining notes are on the crystal's structure and ground state.", "Its Eu has a moment of about 6 μB, which marks it as trivalent, or nearly so. The real trivalent ion has no moment in its ground state, since its orbital moment, which is left out here, cancels its spin. r²SCAN+U also puts its one empty majority-spin 4f level at or just above the Fermi level, which closes any real gap or makes it far too narrow.", "The magnetic order is undecided, since the lowest states are too close to rank with confidence.", "The electrons with a U may settle in several states, and this is the lowest that a search found in this cell."]}, "run_times": {"this_property": ["r²SCAN single point, 2 runs (42 atoms, spin-polarised): 64 s (24 k-points) and 6.0 min (192 k-points) on 16 vCPUs (AMD EPYC).", "r²SCAN single point with electric field gradients, 2 runs (42 atoms, spin-polarised): 2.7 min (108 k-points) and 5.4 min (224 k-points) on 16 vCPUs (AMD EPYC).", "Together these used 4.0 vCPU-hours."]}}